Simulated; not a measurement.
{"formula": "Cu2InGaS4", "space_group": "I-4", "property": "relaxed structure and formation energy", "method": {"name": "r²SCAN", "program": "dft", "known_error": "On compounds other than oxides and halides in our tests, it missed measured formation enthalpies by 0.06 eV per atom and volumes by 1.6% on average. Its competing phases and elements may have used any of our builds. Put on one zero, their energies agreed within 0.13 meV per atom in nine of ten, but about one magnetic run in fifty ended in another state."}, "notes": ["A learned potential took the relaxation's first steps, and DFT finished it. No distortion of lower symmetry was looked for, except any that an order of spins or orbitals brings, so the crystal may be unstable against one.", "The hull is built from a list of measured and predicted phases of these elements, in the same method. Most of those were relaxed by a learned potential and then loosely by DFT, which in a few left the potential's cell as it was.", "In our tests the cohesive energies of 22 transition metals missed by 0.4 eV per atom on average, and a compound carries its elements' errors in proportion.", "A label such as Cu1 counts that element's sites, in the structure's order.", "Our list of phases has no other structure of this formula, so none was compared.", "r²SCAN puts Cu's and Ag's filled d levels too high, so such a compound's gap is typically 0.6 to 1.1 eV too narrow, and can close."], "structure": {"cell": {"a": 5.416, "c": 10.839}, "sites": [["Cu", "2a", 0, 0, 0], ["Cu", "2c", 0, 0.5, 0.25], ["In", "2b", 0, 0, 0.5], ["Ga", "2d", 0, 0.5, 0.75], ["S", "8g", 0.2342, 0.2363, 0.8685]], "relaxed_in": "r²SCAN", "before_relaxation": {"source": "a calculated one from the Open Quantum Materials Database", "space_group": "I-4", "cell": {"a": 5.475, "c": 10.867}, "sites": [["Cu", "2a", 0, 0, 0], ["Cu", "2c", 0, 0.5, 0.25], ["In", "2b", 0, 0, 0.5], ["Ga", "2d", 0, 0.5, 0.75], ["S", "8g", 0.2345, 0.2352, 0.8687]]}}, "values": {"formation_energy_eV_per_atom": -0.672, "energy_above_hull_meV_per_atom": 4, "cohesive_energy_eV_per_atom": 3.78, "band_gap_eV": 0.79, "gap_is_direct": true, "least_direct_gap_eV": 0.79, "density_g_per_cm3": 4.59, "volume_Å3_per_atom": 19.87, "magnetic_order": "none", "dimensions_of_bonding": 3, "is_polar": false, "nearest_neighbours_Å": {"Cu–S": 2.3, "Ga–S": 2.3, "In–S": 2.48}, "neighbours": {"Cu1": "4 S at 2.30 Å [CuS₄ tetrahedron, angles 103 to 113°]", "Cu2": "4 S at 2.32 Å [CuS₄ tetrahedron]", "In": "4 S at 2.48 Å [InS₄ tetrahedron]", "Ga": "4 S at 2.30 Å [GaS₄ tetrahedron]", "S": "2 Cu at 2.30 and 2.32 Å, 1 Ga at 2.30 Å and 1 In at 2.48 Å"}, "shortest_distances_of_other_pairs_Å": {"Cu–In": 3.83, "Cu–Ga": 3.83, "Cu–Cu": 3.83, "In–Ga": 3.83}, "lowest_mixture_of_other_formulas": [{"formula": "CuGaS2", "space_group": "I-42d", "share_of_atoms": 0.5, "formation_energy_eV_per_atom": -0.712, "structure_is_from": "the Materials Project"}, {"formula": "CuInS2", "space_group": "I-42d", "share_of_atoms": 0.5, "formation_energy_eV_per_atom": -0.64, "structure_is_from": "the Materials Project"}], "energy_above_that_mixture_meV_per_atom": 4}, "notes_on_the_results": {"notes": ["Through its 4 S, each Cu shares corners with 4 Cu (Cu–S–Cu 112°), 4 In and 4 Ga. Through its 4 S, In shares corners with 8 Cu and 4 Ga. Through its 4 S, Ga shares corners with 8 Cu and 4 In.", "The formation energy is relative to fcc Cu, tetragonal In, α-Ga and orthorhombic S₈.", "No moments survive from a start with parallel spins.", "The band gap is direct, at Γ."]}, "run_times": {"relaxation_and_ground_state": ["The learned potential PET-MAD, first guess at the structure, which DFT may not use (8 atoms): 12 s on 4 vCPUs (AMD EPYC).", "r²SCAN single point, 3 runs (8 atoms): from 14 s (256 k-points) to 15 s (245 k-points) on 4 vCPUs (AMD EPYC), summing to 44 s.", "r²SCAN relaxation (8 atoms, 128 k-points, 4 steps): 13 s on 4 vCPUs (AMD EPYC).", "r²SCAN single point with band energies, 2 runs (8 atoms, 128 k-points): 11 s (bands at 3 k-points) and 25 s (bands at 126 k-points) on 4 vCPUs (AMD EPYC).", "Together these used 7.0 vCPU-minutes."]}}